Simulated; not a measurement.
{"formula": "Sr2ZnO3", "space_group": "Pnma", "property": "point defect", "of": {"defect": "V on Zn's site"}, "method": {"name": "HSE06 supercell at one k-point, with the atoms held where r²SCAN left them after a search in PBEsol, and corrected for its size", "program": "VASP 6.6.1, with our DFT code for the band gap and the permittivities, and pydefect 0.10.1 for the correction", "known_error": "Twelve levels of V to Ni in five semiconductors, none an oxide or halide, lay 0.2 eV too near the valence band on average and up to 0.75."}, "notes": ["Charges from +3 to −1 were calculated, in a supercell of 96 atoms whose images lie 10.0 Å apart. There, at one mean-value k-point, away from Γ, VASP relaxed 26 defect structures with PBEsol, and then, with r²SCAN, the best at each charge that the defect held. A relaxation stops, often at its first step in the second functional, once it is predicted to gain under 4 meV more in the first or 8 meV in the second, and that gain is counted. One that runs out of steps may have up to 50 meV left. The size correction (after Kumagai and Oba) uses a static permittivity of 12.6 to 13.7 by axis.", "VASP then ran HSE06 on four of the defect's structures and on the perfect cell, with the atoms held. Those are the states that were stable in r²SCAN or might become so, with any other spin that lay lowest in PBEsol but that neither of the two could hold, and the hybrid hasn't tested any other charge. The valence-band top is the perfect cell's highest level, moved by r²SCAN's step from its k-point to the true top, and the gap of 4.3 eV is HSE06's by our DFT code.", "Where V has a partly filled d or f shell, its levels are less sure, since its structures and spins come from semilocal functionals, and a hybrid too can misplace such a shell.", "Only the nearest neighbours are listed, so longer bonds may be left out.", "The remaining notes are on the crystal's structure and ground state.", "The gap in r²SCAN is typically 20 to 30% too narrow, by our tests."], "caution": "Some of these results are doubtful; see the notes after them.", "values": {"host_band_gap_eV": 4.3, "stable_charges": [3, 2, 1, 0], "transition_levels": [{"charges": "+3/+2", "above_valence_band_eV": 1.36, "below_conduction_band_eV": 2.94}, {"charges": "+2/+1", "above_valence_band_eV": 2.32, "below_conduction_band_eV": 1.97}, {"charges": "+1/0", "above_valence_band_eV": 3.96, "below_conduction_band_eV": 0.34}]}, "structure": {"cell": {"a": 7.222, "b": 3.485, "c": 13.917}, "sites": [["Sr", "4c", 0.0912, 0.25, 0.2175], ["Sr", "4c", 0.2196, 0.25, 0.9514], ["Zn", "4c", 0.1121, 0.25, 0.6248], ["O", "4c", 0.0197, 0.25, 0.4], ["O", "4c", 0.1655, 0.25, 0.7667], ["O", "4c", 0.363, 0.25, 0.5711]], "relaxed_in": "r²SCAN", "starting_structure": "a guess, made by putting other elements into another crystal's structure, and relaxing or resizing it with learned potentials"}, "ground_state": {"method": "r²SCAN", "program": "our DFT code", "energy_above_hull_meV_per_atom": 6, "magnetic_order": "none"}, "notes_on_the_results": {"notes": ["As the Fermi level rises through the gap, the defect's charge goes from +3 to +2, then +1, then 0. (+3/+2) lies 1.36 eV above the valence-band top and 2.94 eV below the conduction-band bottom. (+2/+1) lies 2.32 eV above the valence-band top and 1.97 eV below the conduction-band bottom. (+1/0) lies 3.96 eV above the valence-band top and 0.34 eV below the conduction-band bottom. No negative state was found to be stable in the gap.", "Counting from the valence-band top, the study from r²SCAN's energies, in the same gap, has (+3/+2) at 1.77 eV; (+2/+1) at 2.63 eV; (+1/0) at 4.02 eV.", "At a charge of +3, it has 4 O at 1.73 Å, where Zn had 4 O at 1.96 to 2.02 Å. At a charge of +2, with one unpaired electron and 92% of the atoms' spin on one V, it has 4 O at 1.82 Å, where Zn had 4 O at 1.96 to 2.02 Å. At a charge of +1, with two unpaired electrons and 96% of the atoms' spin on one V, it has 4 O at 1.89 to 1.94 Å, where Zn had 4 O at 1.96 to 2.02 Å. At a charge of 0, with three unpaired electrons and 95% of the atoms' spin on one V, it has 4 O at 2.03 to 2.07 Å, where Zn had 4 O at 1.96 to 2.02 Å.", "At a charge of +3, HSE06 leaves a force of 0.7 eV/Å, net of any in the perfect cell, on an atom, so that state might gain up to some tenths of an eV by relaxing.", "HSE06 often makes so wide a gap too narrow, by a few tenths of an eV or, in the widest, by over 2 eV, so levels may lie further from one edge or both than is given, and one just inside the true gap may be missed."]}, "run_times": {"this_property": ["Our DFT code, r²SCAN single point (24 atoms, 30 k-points): 18 s on 4 vCPUs (AMD EPYC).", "Our DFT code, HSE06 single point (24 atoms, 24 k-points): 64 s on 16 vCPUs (AMD EPYC).", "Our DFT code, r²SCAN single point with band energies (24 atoms, 72 k-points, bands at 4 k-points): 26 s on 4 vCPUs (AMD EPYC).", "Our DFT code, r²SCAN DFPT Γ-point phonons, permittivity and Born charges with their ground state (24 atoms, 30 k-points, further k-points of its own for the field's response): 78 s on 16 vCPUs (AMD EPYC).", "pydefect, finite-size charge corrections, 30 runs: 2 to 4 s each on 4 vCPUs, summing to 80 s.", "Its runs, timed or not, include those on the perfect crystal, and the semilocal search for the defect's structures."]}}